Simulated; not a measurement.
{"formula": "K2Ti6O13", "space_group": "C2/m", "property": "relaxed structure and ground state", "method": {"name": "r²SCAN+rVV10", "program": "dft", "in_general": "The crystal is relaxed with density functional theory in a plane-wave PAW code, using r²SCAN+rVV10, with spin. That is r²SCAN, a meta-GGA functional, with the nonlocal rVV10 term for dispersion forces. DFT starts from a learned potential's guess (PET-MAD or PET-OMat) where that lies near the starting structure, and from the starting structure too where the guess goes far. A few collinear magnetic orders are tried wherever a moment survives, and the relaxation keeps the starting symmetry unless such an order lowers it. All this is at 0 K, for perfectly ordered crystals, without zero-point energy, spin–orbit coupling or a Hubbard U."}, "values": {"volume_Å3_per_atom": 12.56, "density_g_per_cm3": 3.61, "formation_energy_eV_per_atom": -3.245, "cohesive_energy_eV_per_atom": 6.5, "band_gap_eV": 3.31, "least_direct_gap_eV": 3.39, "magnetic_order": "none"}, "structure": {"cell": {"a": 15.534, "b": 3.781, "c": 9.112, "beta": 99.6}, "sites": [["K", "4i", 0.4541, 0, 0.2428], ["Ti", "4i", 0.1146, 0, 0.0971], ["Ti", "4i", 0.1703, 0, 0.438], ["Ti", "4i", 0.232, 0, 0.7757], ["O", "2a", 0, 0, 0], ["O", "4i", 0.0769, 0, 0.2917], ["O", "4i", 0.1338, 0, 0.6169], ["O", "4i", 0.1674, 0, 0.9169], ["O", "4i", 0.2392, 0, 0.2414], ["O", "4i", 0.2967, 0, 0.5714], ["O", "4i", 0.3585, 0, 0.8862]], "relaxed_in": "r²SCAN+rVV10", "starting_structure": "a measured one from the Crystallography Open Database", "before_relaxation": {"space_group": "C2/m", "cell": {"a": 15.582, "b": 3.82, "c": 9.112, "beta": 99.76}, "sites": [["K", "4i", 0.454, 0, 0.2474], ["Ti", "4i", 0.1142, 0, 0.098], ["Ti", "4i", 0.1716, 0, 0.4386], ["Ti", "4i", 0.2325, 0, 0.7762], ["O", "2a", 0, 0, 0], ["O", "4i", 0.0764, 0, 0.291], ["O", "4i", 0.133, 0, 0.616], ["O", "4i", 0.1677, 0, 0.917], ["O", "4i", 0.237, 0, 0.237], ["O", "4i", 0.2964, 0, 0.572], ["O", "4i", 0.3591, 0, 0.891]]}}, "measured": ["Measured at an unlisted temperature: a = 15.582 Å, b = 3.820 Å, c = 9.112 Å and β = 99.76° (Cid-Dresdner and Buerger, Zeitschrift für Kristallographie 117, 411, 1962; COD 9008090). The relaxed volume is 1.3% smaller. In the measured cell, the relaxed fractional coordinates put every atom within 0.05 Å of its measured place."], "notes_on_the_results": {"notes": ["Relaxed K₂Ti₆O₁₃: space group C2/m, 21 atoms in the primitive cell, 12.56 Å³ per atom, 3.61 g/cm³", "Neighbours: K has 8 O at 2.67 to 3.08 Å [3 more O at 3.32 to 3.34 Å]. Ti1, Ti2 and Ti3 have 6 O at 1.76 to 2.26 Å [TiO₆ octahedron, uneven bonds, angles 78 to 109°]. O1 has 2 Ti at 1.85 Å (180° apart) and 4 K at 3.08 Å. O2 and O3 have 2 Ti at 1.80 to 1.96 Å (110° apart) and 2 K at 2.67 to 2.77 Å. O4 has 2 Ti at 1.76 and 1.95 Å (170° apart) and 2 K at 2.89 Å. O5 and O6 have 4 Ti at 1.95 to 2.26 Å. O7 has 3 Ti (2 at 1.94 and 1 at 2.05 Å). The shortest Ti–Ti distance is 3.07 Å, K–Ti 3.43 Å and K–K 3.78 Å.", "Formation energy: −3.245 eV per atom, from bcc K (space group Im-3m), ω-Ti (space group P6/mmm, lower in r²SCAN+rVV10 than its usual form) and O₂ molecules.", "Magnetism: no moments survive from a start with parallel spins.", "Band gap (r²SCAN+rVV10): 3.31 eV, indirect, from the zone-boundary point k = (0.5, 0.5, −0.5) to Γ. The least direct gap is 3.39 eV, at the zone-boundary point k = (0.5, 0.5, 0). Here k is in the reciprocal axes of the conventional cell."]}, "run_times": {"this_calculation": ["r²SCAN+rVV10 single point (21 atoms, 36 k-points, spin-polarised): 5 s on 16 vCPUs (AMD EPYC).", "r²SCAN+rVV10 single point (21 atoms, 150 k-points): 16 s on 4 vCPUs (AMD EPYC 9R45).", "r²SCAN+rVV10 relaxation (21 atoms, 36 k-points, 6 steps): 10 s on 4 vCPUs (AMD EPYC).", "r²SCAN+rVV10 single point with band energies (21 atoms, 36 k-points, bands at 89 k-points): 8 s on 16 vCPUs (AMD EPYC).", "r²SCAN+rVV10 single point with band energies (21 atoms, 36 k-points, bands at 37 k-points): 47 s on 4 vCPUs (AMD EPYC 7R43).", "Together these used 8.3 vCPU-minutes."]}}